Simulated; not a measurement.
{"formula": "Ba3Zr2MoO9", "space_group": "C2/m", "property": "orbital make-up of the electronic states", "method": {"name": "r²SCAN+U (U = 2.7 eV on Mo), with Löwdin's projections of the states", "program": "our DFT code", "known_error": "In our tests on eleven compounds of Cr to Ni, VASP's U, which acts on other orbitals than our DFT code's, gave the d states 1 to 9 points more of the valence edge, in one made the lowest empty state another band's, and moved the d states' centre up by up to 0.4 eV and the anion's p down by up to 0.6 in the five where those were compared, while another choice of orbitals often changes a share by 10 to 60% of itself."}, "notes": ["Our DFT code projects the states on free atoms' orbitals, made orthogonal by Löwdin's method, and our own script averages over energy, so counts and shares are approximate.", "A shell's centre is the mean energy of the middle 80% of its filled states, over all its element's atoms, and its marks are the means around their 10% and 90% points. Its count includes its share of the bonds, so a formally empty shell has one too.", "What a shell has below the lowest energy that is counted, as in the 2s bands of N, O and F, is left out, so its count can be short.", "Energies are from the valence-band top, and states are counted down to −12 eV, or −17 for Ba 5p. A shell may have gaps between its marks, so its centre is a mean and needn't be a level. Weight in a distant band can pull a mark far out, and the centre too.", "The U lowers the filled states of the shell that it acts on and raises the empty ones, so these figures depend on its size.", "The shares of the highest filled and the lowest empty state are means over any states that are degenerate with them. Those within 0.3 eV can differ, since a flatter band nearby can outweigh that state.", "The rest of the states lies in shells that aren't named, such as most elements' outer s, or in no orbital, as between the atoms. Most metals' empty p shells aren't projected on, so their neighbours' counts and shares take in part of that weight.", "The empty d shell of Ba is projected on for the shares, and not for the counts.", "The d shell of Ba is wide enough to take in part of the neighbours' states, so its weight in the filled states can be too high.", "These states are calculated without spin–orbit coupling, which would split Ba 5p.", "The remaining notes are on the crystal's structure and ground state.", "The gap in r²SCAN+U may be too narrow, but a U on Mo or W can also open a gap in a crystal that is really a metal.", "r²SCAN+U can choose the wrong magnetic order, or give one to a crystal that really has none.", "With a U, an order of the d orbitals can distort a crystal far more than it really does."], "caution": "The crystal's structure or ground state is in some doubt; see the notes after the results.", "structure": {"cell": {"a": 10.247, "b": 5.866, "c": 7.218, "beta": 90.68}, "sites": [["Ba", "2a", 0, 0, 0], ["Ba", "4i", 0.3328, 0, 0.6645], ["Zr", "4i", 0.3329, 0, 0.1695], ["Mo", "2c", 0, 0, 0.5], ["O", "2b", 0, 0.5, 0], ["O", "4e", 0.25, 0.25, 0], ["O", "4i", 0.169, 0, 0.3353], ["O", "8j", 0.0794, 0.2444, 0.6632]], "relaxed_in": "r²SCAN+U (U = 2.7 eV on Mo)", "starting_structure": "a calculated one from the Alexandria database"}, "values": {"filled_shells": {"Ba 5p": {"electrons_per_atom": 5.9, "centre_eV": -11.96, "lower_mark_eV": -12.2, "upper_mark_eV": -11.0}, "Zr 4d": {"electrons_per_atom": 1.8, "centre_eV": -4.15, "lower_mark_eV": -5.5, "upper_mark_eV": -2.7}, "Mo 4d": {"electrons_per_atom": 3.7, "centre_eV": -3.73, "lower_mark_eV": -5.6, "upper_mark_eV": -0.1}, "O 2p": {"electrons_per_atom": 5.1, "centre_eV": -3.22, "lower_mark_eV": -5.1, "upper_mark_eV": -1.9}}, "shares_within_0.3_eV_of_the_valence_band_top_percent": {"Mo 4d": 48, "O 2p": 41, "Zr 4d": 5, "Ba 5d": 3, "the rest": 3}, "shares_within_0.3_eV_of_the_conduction_band_bottom_percent": {"Mo 4d": 61, "Zr 4d": 21, "O 2p": 11, "Ba 5d": 4, "the rest": 2}, "shares_of_the_highest_filled_state_percent": {"Mo 4d": 46, "O 2p": 46, "Zr 4d": 3, "Ba 5d": 3, "the rest": 2}, "shares_of_the_lowest_empty_state_percent": {"Mo 4d": 60, "Zr 4d": 27, "O 2p": 7, "Ba 5d": 5, "the rest": 2}}, "ground_state": {"method": "r²SCAN+U", "program": "our DFT code", "energy_above_hull_meV_per_atom": 1, "magnetic_order": "antiferromagnetic"}, "notes_on_the_results": {"notes": ["The highest energy at which Ba 5p holds most of the states is −11.71 eV, and the next band begins 5.80 eV above that.", "The remaining notes are on the crystal's structure and ground state.", "The crystal's relaxation began in space group P-3m1 with 15 atoms in the primitive cell, and didn't keep that symmetry.", "The electrons with a U may settle in several states, and this is the lowest that a search found in this cell."]}, "run_times": {"this_property": ["Our DFT code, r²SCAN+U single point with density of states, 2 runs (30 atoms, 5×5×5 k-mesh, 11×11×11 k-mesh for the density of states, spin-polarised): 2.7 to 3.0 min each on 16 vCPUs (AMD EPYC).", "Of these, the runs added for the analysis of the shells (methods run: r²SCAN+U) used 43 vCPU-minutes.", "Of these, the runs added for the analysis of the band edges (methods run: r²SCAN+U) used 49 vCPU-minutes.", "A calculation may also rest on runs that weren't added for it."]}}